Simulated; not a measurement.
{"formula": "RaGeF6", "space_group": "R-3", "property": "refractive index and optical absorption", "method": {"name": "r²SCAN by independent particles, moved to HSE06's gap, without excitons, local fields, phonons or spin–orbit coupling", "program": "dft", "known_error": "In our tests on 54 crystals with direct gaps over 1.2 eV, it missed the refractive index measured below the gap by 3% on average, while Abbe numbers were about a quarter too high, and absorption near the edge was often only half the measured."}, "notes": ["The onsets rest on HSE06's gap, which is too narrow in such halides, and leave out excitons, which lower a real edge and so take back part of that error. In our tests on five, that gap lay from 1.5 eV under the measured edge of absorption to 0.3 above it.", "The remaining notes are on the crystal's structure and ground state.", "Nearly all the compounds of Ra from which the hull is built are copies of like elements' compounds, so a missing competing phase is likelier than usual.", "The gap of a halide in r²SCAN is typically 25 to 35% too narrow, by our tests."], "values": {"refractive_index_at_long_wavelengths": 1.5, "electronic_permittivity": 2.25, "refractive_index_at_589_nm": 1.51, "refractive_index_at_589_nm_by_polarisation": {"across c": 1.5, "along c": 1.52}, "birefringence_at_long_wavelengths": 0.016, "birefringence_at_589_nm": 0.016, "abbe_number": 110, "onset_of_direct_absorption_at_1_per_μm_eV": 8.93, "onset_above_band_gap_eV": 0.41, "onset_of_direct_absorption_at_10_per_μm_eV": 9.46, "direct_absorption_at_589_nm_per_μm": 0, "efficiency_of_an_ideal_solar_cell_0.5_μm_thick_by_direct_absorption_percent": 0.0}, "structure": {"cell": {"a": 7.406, "c": 7.28}, "sites": [["Ra", "3a", 0, 0, 0], ["Ge", "3b", 0, 0, 0.5], ["F", "18f", 0.0749, 0.2223, 0.6473]], "relaxed_in": "r²SCAN", "starting_structure": "a guess, made by putting other elements into another crystal's structure, with its cell estimated from like compounds, by learned potentials and a fit to DFT's volumes"}, "ground_state": {"method": "r²SCAN", "program": "dft", "energy_above_hull_meV_per_atom": 0, "magnetic_order": "none"}, "notes_on_the_results": {"notes": ["Every transition is moved up by 1.47 eV, which makes the least direct gap 8.52 eV, as in HSE06. That is also its band gap.", "The transition across r²SCAN's least direct gap, at Γ, is forbidden or nearly so: its Kane energy 2|p|²/m is under 0.01 eV. The first transition at that point whose mean Kane energy is 1 eV or more lies 0.40 eV higher.", "Direct absorption that is under 1 per μm, but can still matter in a thick piece, begins at the least direct gap of 8.52 eV.", "Some polarisation reaches 1 per μm at 8.92 eV, and at 9.22 eV all of them do, a spread of 0.30 eV. By axis, it is first reached at 8.92 eV across c and 9.22 eV along c.", "Up to 16 eV, the mean ε₂, smoothed by 0.1 eV, has peaks of 1.5 at 10.8 eV and 4.9 at 13.4 eV."]}, "run_times": {"this_property": ["HSE06 single point with band energies (8 atoms, 54 k-points, bands at 2 k-points): 15 s on 16 vCPUs (Intel Xeon).", "r²SCAN single point with independent-particle optics, 2 runs (8 atoms, 160 k-points): 14 s (1 k-point for the optics, 24 empty bands) and 5.0 min (34 empty bands, k·p interpolation between the k-points) on 4 vCPUs.", "Together these used 25 vCPU-minutes."]}}